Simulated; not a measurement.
{"formula": "Be2GeSiN4", "space_group": "I-4", "property": "Seebeck coefficient against doping and temperature", "of": {"carriers": "electrons"}, "method": {"name": "Boltzmann equation at a constant relaxation time, on r²SCAN's bands with spin–orbit coupling", "program": "The DFT code and BoltzTraP2 26.3.1"}, "notes": ["BoltzTraP2 interpolated the bands from 570 k-points that symmetry leaves distinct, and misses further points near the edges by about 1 meV.", "Each mass is that of one parabolic band with as many electrons and the same conductivity or Seebeck coefficient.", "The values without an axis are for grains of all orientations side by side.", "While one sign of carrier conducts, the coefficient depends on how the relaxation time changes with energy, and not on its length. The second set of values has scattering in proportion to the density of states, which in doped crystals missed measurements by more, nearly always falling short, and sometimes had the wrong sign.", "Doping only moves the Fermi level in the static crystal's bands, which is crude at 10²¹ per cm³. Phonon drag and polarons are left out, and whether the crystal can be so doped or so heated isn't calculated.", "The remaining notes are on the crystal's structure and ground state.", "The gap in r²SCAN is typically 20 to 30% too narrow, by our tests."], "caution": "Some of these results are doubtful; see the notes after them.", "structure": {"cell": {"a": 4.115, "c": 8.267}, "sites": [["Be", "2a", 0, 0, 0], ["Be", "2c", 0, 0.5, 0.25], ["Ge", "2b", 0, 0, 0.5], ["Si", "2d", 0, 0.5, 0.75], ["N", "8g", 0.2377, 0.2441, 0.8704]], "relaxed_in": "r²SCAN", "starting_structure": "a calculated one from the Open Quantum Materials Database"}, "values": {"net_doping_per_cm3": [1e+18, 1e+19, 1e+20, 1e+21], "seebeck_coefficient_microvolt_per_K": {"300 K": [-434, -244, -97, -26], "600 K": [-541, -345, -168, -51], "900 K": [-603, -406, -218, -75]}, "seebeck_coefficient_with_scattering_by_density_of_states_microvolt_per_K": {"300 K": [-360, -180, -53, -15], "600 K": [-468, -275, -112, -30], "900 K": [-532, -336, -159, -46]}, "seebeck_coefficient_by_axis_microvolt_per_K": {"a": {"300 K": [-437, -247, -101, -27], "600 K": [-546, -351, -174, -53], "900 K": [-609, -411, -223, -77]}, "c": {"300 K": [-431, -241, -91, -25], "600 K": [-533, -338, -161, -49], "900 K": [-594, -397, -210, -72]}}, "conductivity_over_relaxation_time_1e18_per_ohm_m_s": {"300 K": [0.07, 0.7, 7.0, 65], "600 K": [0.07, 0.69, 6.9, 65], "900 K": [0.069, 0.69, 6.8, 64]}, "conductivity_over_relaxation_time_by_axis_1e18_per_ohm_m_s": {"a": {"300 K": [0.06, 0.6, 6.1, 63], "600 K": [0.061, 0.61, 6.2, 62], "900 K": [0.062, 0.62, 6.3, 62]}, "c": {"300 K": [0.091, 0.9, 8.6, 70], "600 K": [0.086, 0.86, 8.3, 70], "900 K": [0.082, 0.82, 7.9, 69]}}, "fermi_level_above_the_conduction_band_bottom_eV": {"300 K": [-0.06, 0.01, 0.12, 0.46], "600 K": [-0.18, -0.06, 0.1, 0.45], "900 K": [-0.33, -0.15, 0.06, 0.44]}, "conductivity_mass_in_electron_masses": {"300 K": [0.4, 0.4, 0.4, 0.43], "600 K": [0.41, 0.41, 0.41, 0.43], "900 K": [0.41, 0.41, 0.41, 0.44]}, "seebeck_mass_in_electron_masses": {"300 K": [0.63, 0.65, 0.74, 0.87], "600 K": [0.72, 0.73, 0.78, 0.87], "900 K": [0.78, 0.78, 0.81, 0.86]}, "highest_power_factor_over_relaxation_time_1e10_W_per_m_K2_s": {"300 K": 6.7, "600 K": 22, "900 K": 41}, "doping_at_that_power_factor_per_cm3": {"300 K": 2e+20, "600 K": 3e+20, "900 K": 4e+20}, "seebeck_coefficient_at_that_power_factor_microvolt_per_K": {"300 K": -77, "600 K": -112, "900 K": -124}, "with_a_coefficient_of_at_least_100_microvolt_per_K": {"highest_power_factor_over_relaxation_time_1e10_W_per_m_K2_s": {"300 K": 6.5}, "doping_at_that_power_factor_per_cm3": {"300 K": 9e+19}, "seebeck_coefficient_at_that_power_factor_microvolt_per_K": {"300 K": -100}}, "gap_of_these_bands_eV": 4.03}, "ground_state": {"method": "r²SCAN", "program": "dft", "energy_above_hull_meV_per_atom": 7, "magnetic_order": "none"}, "notes_on_the_results": {"notes": ["The bands have a gap of 4.03 eV, against a gap of 4.05 eV without spin–orbit coupling.", "Within 0.3 eV of their bottom, the conduction bands have minima at the zone-boundary point k = (0, 0, 1) (one valley), at the zone-boundary point k = (0, 0, 1) (one valley, 0.02 eV higher) and at Γ (one valley, 0.12 eV higher). Here k is in the reciprocal axes of the conventional cell. Valleys with a barrier of under 15 meV between them count as one.", "The highest power factor is sought among the dopings of 10¹⁷ to 10²¹ per cm³ that give the coefficient the carriers' own sign, and leave the Fermi level within 0.5 eV of the gap. At 300 K its coefficient is under 100 μV/K in size, so the carriers' own conduction of heat would leave a poor thermoelectric."], "on_the_method": {"known_error": "In our only tests with gaps over 1 eV in r²SCAN, on three oxides and TiCoSb, whose gaps reach 2.2 eV, it fell short of all 14 measured coefficients, typically by a third."}}, "run_times": {"this_property": ["r²SCAN+SOC single point with band energies, 3 runs (8 atoms, 128 k-points): from 9 s (bands at 92 k-points) to 18 s (bands at 256 k-points) on 16 vCPUs (AMD EPYC), summing to 44 s.", "BoltzTraP2, band interpolation and Boltzmann transport (8 atoms, 12 bands, 570 irreducible k-points): 11 s on 4 vCPUs (AMD EPYC).", "BoltzTraP2, band interpolation and search for valleys (8 atoms, 12 bands, 570 irreducible k-points): 8 s on 4 vCPUs (AMD EPYC).", "Together these used 13 vCPU-minutes."]}}